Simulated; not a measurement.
{"step": "Hf(NH3)Br4* → Hf(NH3)Br3* + Br*", "face": "HfN(100)", "about": "Part of a network of reactions for the thermal atomic layer deposition of HfN on itself. The slab was cut from the crystal at rev-vdW-DF2's lattice (a = 4.529 Å), and is 6.9 Å thick, with its lowest 50% of atoms held and Hf and N outermost. In rev-vdW-DF2 it had the lowest surface energy of 6 endings with the film's own formula, of 6 low-index faces that aren't polar, each in its smallest cell. In rev-vdW-DF2's tests of this slab with Cl, CO and an adatom, a finer k-mesh than the energies' moved an energy of adsorption by up to 0.02 eV (1.1%), a wider cell (where the site was the same) by 0.01 eV (0.6%), and more held layers by 0.07 eV (3.0%), where the percentages are of those energies' mean size. Its low work function can bring the program's warning of density in the vacuum, but 7.5 Å more vacuum moved the energies of NH₃, NH₂ and Br by at most 0.001 eV (0.1% of their binding). Vibrations are taken on a rigid slab, so by the reduced mass the stretch of a bond to one of its N, other than H's, can be a quarter or more too low.", "method": "Plane-wave PAW DFT in our DFT code. rev-vdW-DF2 made the structures and vibrations, from starts that learned potentials proposed, and r²SCAN+rVV10, optB88-vdW and RPBE are single points on those structures. optB88-vdW is close kin to rev-vdW-DF2, so their agreement shows little, and RPBE has no dispersion, so it binds large fragments too weakly. A star marks what is adsorbed. Each fragment is alone in its cell on a clean face, where a film that grows is crowded and rough. Energies are electronic, with no zero-point energy unless they say so. The slab is Hf40N40, with its lowest 40 atoms held, in a cell of 1.03 nm² by 25 Å, with a dipole correction. Its k-mesh is 2×2 shifted for structures and 3×3 for energies, which are extrapolated from a Gaussian smearing of 0.2 eV. Each energy had a search for lower electronic states. rev-vdW-DF2's also tested for a magnet, and the other methods have spin only where it found one. Wavenumbers are with the slab held still, so by the reduced mass the stretch of a bond to one of its atoms is too low, by up to about half where that atom is much the lighter. Reactants and products are each at their lowest found, and apart, from runs that aren't among those timed here. Atoms count as bonded within 1.22 times the sum of their covalent radii plus 0.1 Å, and hollows of different stacking aren't told apart.", "search": "The learned potential PET-MAD began 18 scans and 40 guesses with the bonds half made, and refined the lowest, which it also tried at 24 other places. Another learned potential climbed from 32 copies of the lowest tops. DFT tried 1 of the lowest paths, and a lower one may exist. Moves between sites and conformers are taken to be faster than the step. One calculator jumped between all these structures, which is the likely cause of any warning on its trajectory's energy.", "known_errors": ["Against 15 barriers of small molecules on Ru, Rh, Ir and NiAl, derived from measurements (three are those of functionals that match molecular beams, one of them RPBE), the mean absolute error was 0.41 eV (46% of the mean size) in rev-vdW-DF2, 0.50 (55%) in r²SCAN+rVV10, 0.35 (39%) in optB88-vdW and 0.16 (18%) in RPBE. On average rev-vdW-DF2 put the 7 from the gas 0.56 eV (77%) too low, the 5 splittings on the surface 0.29 eV (31%) too low and the 3 recombinations 0.28 eV (22%) too high. In rev-vdW-DF2, 29 differences between them of over 0.2 eV (0.87 on average) were 58% off, and 86% had the right sign. So rev-vdW-DF2 missed our pass mark (0.2 eV and 25%, with differences under 50% off and 85% right in sign). RPBE met it. Trends between faces are barely tested. No measured case had a halogen, a precursor or a large ligand, or was on Mo or a silicide.", "In all 26 whole reactions that were checked against tabulated enthalpies (of metal halides, carbonyls and RuO₄), all four methods put the way from the gaseous precursor to the film too far uphill, by a mean 1.6 to 1.9 eV a molecule (47% to 57% of the mean size). Their spread doesn't show this error, and how it's shared among the steps is unknown.", "A random 162 steps were searched again on PET-MAD alone, about three times as hard and from another seed. In rev-vdW-DF2 its top was over 0.1 eV lower (about 14% of a typical barrier) in 24, and that much higher in 11. Only 10 of the lower ones were converged saddles that lead to the products, and those were at most 0.5 eV lower.", "As a test of the program alone, VASP made r²SCAN+rVV10 single points on the same structures for 1099 steps of smaller fragments without spin. Its barriers differed from our DFT code's by a mean 0.004 eV (0.6% of their mean size), and by at most 0.03."], "outcome": "The top is a saddle that was converged on DFT's forces, with a negative curvature along its mode. DFT relaxations from its two sides gave the structures before and after it. Those could stop at 0.05 eV/Å, so either may be a shelf and no true minimum.", "top_above_the_reactants_eV": {"rev-vdW-DF2": 0.74, "r²SCAN+rVV10": 0.74, "optB88-vdW": 0.71, "RPBE": 0.73, "range": "0.03 eV, 4% of their mean size (0.03 eV without RPBE)"}, "reaction_energy_eV": {"rev-vdW-DF2": 0.61, "r²SCAN+rVV10": 0.53, "optB88-vdW": 0.56, "RPBE": 0.33, "range": "0.28 eV, 55% of their mean size (0.08 eV without RPBE)", "signs": "agree"}, "rates": {"about": "By transition-state theory, at kT/h over the highest in free energy of the top and the two sides, with no tunnelling, diffusion or count of equivalent paths. Where two fragments meet, a constant is per site, and is to be multiplied by both coverages. The adsorbate's atoms vibrate harmonically on a rigid slab, with imaginary modes and those under 50 cm⁻¹ raised to that, which understates the entropy of what is loosely bound.", "°C": [200, 300, 400], "forward": {"rev-vdW-DF2_zero_point_change_to_the_top_eV": -0.01, "rev-vdW-DF2_prefactor_over_the_top_at_300_°C_per_s": "5.2e+12", "log10_rate_constant_per_s": {"rev-vdW-DF2": [4.9, 6.3, 7.3], "r²SCAN+rVV10": [4.9, 6.3, 7.3], "optB88-vdW": [5.3, 6.6, 7.5], "RPBE": [5.1, 6.4, 7.4], "range": [0.4, 0.3, 0.2], "range_without_RPBE": [0.4, 0.3, 0.2]}}, "backward": {"rev-vdW-DF2_zero_point_change_to_the_top_eV": 0.01, "rev-vdW-DF2_prefactor_over_the_top_at_300_°C_per_s": "9.6e+11", "log10_rate_constant_per_s": {"rev-vdW-DF2": [10.5, 10.7, 10.9], "r²SCAN+rVV10": [9.7, 10.1, 10.4], "optB88-vdW": [10.3, 10.6, 10.8], "RPBE": [7.7, 8.4, 9.0], "range": [2.8, 2.3, 1.9], "range_without_RPBE": [0.8, 0.6, 0.5]}}}, "in_rev-vdW-DF2": {"apart": {"Hf(NH3)Br4*": "Hf to 4 Hf and 1 N; Br to 1 Hf (×4)", "Hf(NH3)Br3*": "Hf to 4 Hf and 1 N; Br to 1 Hf (×3)", "Br*": "Br to 1 Hf"}, "along_the_path": {"before": {"eV_against_the_top_on_the_structures_mesh": -0.71, "parting_Hf1–Br4_Å": 2.69, "bonded": "Hf to 4 Hf and 1 N; Br to 1 Hf (×4)"}, "top": {"eV_against_the_top_on_the_structures_mesh": 0.0, "parting_Hf1–Br4_Å": 3.65, "bonded": "Hf to 4 Hf and 1 N; Br to 1 Hf (×3); Br to 2 Hf"}, "after": {"eV_against_the_top_on_the_structures_mesh": -0.32, "parting_Hf1–Br4_Å": 4.94, "bonded": "Hf to 4 Hf and 1 N; Br to 1 Hf (×4)"}}, "at_the_top": {"bonds_to_the_slab_Å": {"Hf1–N(s)": [2.21], "Hf1–Hf(s)": [3.1, 3.16, 3.24, 3.31], "Br2–Hf(s)": [2.75], "Br3–Hf(s)": [2.75], "Br4–Hf(s)": [2.9, 3.01], "Br5–Hf(s)": [2.75]}, "own_bonds_Å": {"Hf1–Br2": 2.67, "Hf1–Br3": 2.69, "Hf1–Br5": 2.69, "Hf1–N6": 2.37, "N6–H7": 1.02, "N6–H8": 1.02, "N6–H9": 1.03}, "bader_charge_e": -1.05, "bader_charges_e": {"Hf1": 1.6, "Br2": -0.66, "Br3": -0.67, "Br4": -0.71, "Br5": -0.67, "N6": -1.1, "H7": 0.38, "H8": 0.39, "H9": 0.39}, "work_function_eV": {"clean": 2.87, "with_it": 2.82}, "d_band_centre_of_the_bonded_atoms_when_clean_eV": 1.44, "largest_move_of_a_slab_atom_Å": 0.18, "wavenumbers_cm-1": "44i 35 44 46 52 69 78 83 104 116 117 122 132 139 156 163 171 183 324 548 586 1196 1578 1590 3333 3432 3447", "structure_Å": "Hf1 0.00 0.00 2.22; Br2 2.29 -1.28 2.71; Br3 -1.28 -2.31 2.71; Br4 2.56 2.58 2.49; Br5 -2.34 1.22 2.72; N6 0.43 0.90 4.37; H7 -0.27 0.63 5.07; H8 1.35 0.65 4.72; H9 0.41 1.93 4.30; Hf(s) 0.96 1.96 0.03; Hf(s) 1.93 -1.12 -0.02; Hf(s) -2.15 0.94 -0.01; Hf(s) -1.15 -2.14 -0.03; N(s) -0.13 -0.11 0.02; Hf(s) 3.91 2.94 -0.05"}}, "run_times": ["a search for a fragment's poses with the learned potential PET-MAD (89 atoms): 428 s on 16 vCPUs (AMD EPYC).", "a search for a step's saddles with the learned potential PET-MAD (89 atoms): 1,158 s on 16 vCPUs (Intel Xeon).", "rev-vdW-DF2 search for a saddle and its ends in our DFT code, with the learned potential PET-MAD choosing the steps (89 atoms): 925 s on 16 vCPUs (AMD EPYC).", "rev-vdW-DF2 relaxation of a slab in our DFT code (80 atoms): 41 s on 16 vCPUs (AMD EPYC).", "rev-vdW-DF2 single point on a slab in our DFT code, with a search for lower electronic states, 3 runs (80 to 89 atoms): 50 to 641 s each on 16 vCPUs (AMD EPYC, Intel Xeon).", "r²SCAN+rVV10 single point on a slab in our DFT code, with a search for lower electronic states, 2 runs (80 to 89 atoms): 185 to 249 s each on 16 vCPUs (AMD EPYC).", "optB88-vdW single point on a slab in our DFT code, with a search for lower electronic states, 2 runs (80 to 89 atoms): 68 to 80 s each on 16 vCPUs (AMD EPYC).", "RPBE single point on a slab in our DFT code, with a search for lower electronic states, 2 runs (80 to 89 atoms): 60 to 73 s each on 16 vCPUs (AMD EPYC).", "searches for saddles and their ends with a learned potential, and not DFT (89 atoms): 24 s on one shared H100.", "rev-vdW-DF2 force constants of an adsorbate by finite differences in our DFT code, 2 runs (89 atoms): 481 to 1,447 s each on 16 vCPUs (AMD EPYC, Intel Xeon)."]}